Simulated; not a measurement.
{"formula": "Rh5Cu2GaB2", "space_group": "P4/mbm", "property": "relaxed structure and formation energy", "method": {"name": "r²SCAN", "program": "dft", "known_error": "On alloys and other crystals with few anions or none in our tests, it missed measured formation enthalpies by 0.05 eV per atom and volumes by 1.5% on average. Its competing phases and elements may have used any of our builds. Put on one zero, their energies agreed within 0.13 meV per atom in nine of ten, but about one magnetic run in fifty ended in another state."}, "notes": ["A learned potential took the relaxation's first steps, and DFT finished it. No distortion of lower symmetry was looked for, except any that an order of spins or orbitals brings, so the crystal may be unstable against one.", "The hull is built from a list of measured and predicted phases of these elements, in the same method. Most of those were relaxed by a learned potential and then loosely by DFT, which in a few left the potential's cell as it was.", "In our tests the cohesive energies of 22 transition metals missed by 0.4 eV per atom on average, and a compound carries its elements' errors in proportion.", "The states at the Fermi level are averaged over about 0.1 eV.", "A label such as Rh1 counts that element's sites, in the structure's order.", "Our list of phases has no other structure of this formula, so none was compared."], "structure": {"cell": {"a": 9.241, "c": 2.84}, "sites": [["Rh", "2c", 0, 0.5, 0.5], ["Rh", "8j", 0.071, 0.2137, 0.5], ["Cu", "4g", 0.1772, 0.6772, 0], ["Ga", "2a", 0, 0, 0], ["B", "4g", 0.3722, 0.8722, 0]], "relaxed_in": "r²SCAN", "before_relaxation": {"source": "a calculated one from the Alexandria database", "space_group": "P4/mbm", "cell": {"a": 9.338, "c": 2.869}, "sites": [["Rh", "2c", 0, 0.5, 0.5], ["Rh", "8j", 0.0703, 0.2142, 0.5], ["Cu", "4g", 0.1768, 0.6768, 0], ["Ga", "2a", 0, 0, 0], ["B", "4g", 0.3721, 0.8721, 0]]}}, "values": {"formation_energy_eV_per_atom": -0.318, "energy_above_hull_meV_per_atom": 48, "cohesive_energy_eV_per_atom": 5.34, "band_gap_eV": 0.0, "states_at_fermi_level_per_eV_per_atom": 0.5, "unenhanced_sommerfeld_coefficient_mJ_per_K2_per_mol_of_atoms": 1.17, "density_g_per_cm3": 10.04, "volume_Å3_per_atom": 12.13, "magnetic_order": "none", "dimensions_of_bonding": 3, "is_polar": false, "nearest_neighbours_Å": {"Rh–B": 2.11, "Rh–Ga": 2.52, "Cu–B": 2.55}, "neighbours": {"Rh1": "4 B at 2.19 Å, 4 Cu at 2.72 Å and 6 Rh (4 at 2.73 and 2 at 2.84 Å)", "Rh2": "2 B at 2.11 Å (85° apart), 2 Ga at 2.52 Å, 6 Rh at 2.73 to 2.94 Å and 4 Cu (2 at 2.75 and 2 at 2.88 Å)", "Cu": "3 B (1 at 2.55 and 2 at 2.85 Å), 10 Rh (2 at 2.72, 4 at 2.75 and 4 at 2.88 Å) and 2 Cu at 2.84 Å", "Ga": "8 Rh at 2.52 Å and 2 Ga at 2.84 Å", "B": "6 Rh (4 at 2.11 and 2 at 2.19 Å) and 3 Cu (1 at 2.55 and 2 at 2.85 Å)"}, "shortest_distances_of_other_pairs_Å": {"Cu–Ga": 3.4}, "lowest_mixture_of_other_formulas": [{"formula": "Rh2CuB", "space_group": "Cmcm", "share_of_atoms": 0.533, "formation_energy_eV_per_atom": -0.254, "structure_is_from": "Alexandria"}, {"formula": "Rh3CuGa2", "space_group": "P-3m1", "share_of_atoms": 0.3, "formation_energy_eV_per_atom": -0.564, "structure_is_by_analogy": true}, {"formula": "Rh5B4", "space_group": "P6_3/mmc", "share_of_atoms": 0.15, "formation_energy_eV_per_atom": -0.413, "structure_is_from": "the Materials Project"}, {"formula": "Cu", "share_of_atoms": 0.017}], "energy_above_that_mixture_meV_per_atom": 48}, "notes_on_the_results": {"notes": ["The formation energy is relative to fcc Rh, fcc Cu, α-Ga and α-rhombohedral B.", "No lower state came from starting with parallel or opposed spins."]}, "run_times": {"relaxation_and_ground_state": ["The learned potential PET-MAD, first guess at the structure, which DFT may not use (20 atoms): 16 s on 4 vCPUs (AMD EPYC).", "r²SCAN single point, 7 runs (20 atoms): from 16 s (144 k-points, light settings) to 60 s (126 k-points, spin-polarised, light settings) on 4 vCPUs (Intel Xeon), summing to 3.9 min.", "r²SCAN single point, 6 runs: from 13 s (20 atoms, 352 k-points) to 39 s (40 atoms, 72 k-points, spin-polarised, light settings) on 16 vCPUs (Intel Xeon), summing to 2.5 min.", "r²SCAN relaxation (20 atoms, 144 k-points, 7 steps): 13 s on 16 vCPUs (Intel Xeon).", "r²SCAN single point with band energies (20 atoms, 180 k-points, bands at 120 k-points): 11 s on 16 vCPUs (AMD EPYC).", "Together these used 62 vCPU-minutes."]}}